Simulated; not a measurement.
{"formula": "Li2AcPO", "space_group": "Cmcm", "property": "electric field gradients and quadrupole couplings", "method": {"name": "r²SCAN", "program": "dft", "known_error": "In our tests on 74 crystals, 83 quadrupole couplings of various elements lay typically 10% from the measured ones, and within 25% four times in five, though small ones can be far off."}, "notes": ["The gradients are for atoms at rest. Vzz is the tensor's principal value of largest size. A coupling is the size of eQVzz/h, for the isotope's tabulated quadrupole moment Q (Stone, IAEA, INDC(NDS)-0833, 2021).", "We haven't compared a gradient at Ac with measurement, so the known error doesn't cover it.", "The values leave out spin–orbit coupling."], "caution": "Some of these results are doubtful; see the notes after them.", "structure": {"cell": {"a": 3.916, "b": 11.324, "c": 7.237}, "sites": [["Li", "8f", 0, 0.1661, 0.0625], ["Ac", "4c", 0, 0.4482, 0.25], ["P", "4c", 0, 0.7261, 0.25], ["O", "4a", 0, 0, 0]], "relaxed_in": "r²SCAN", "starting_structure": "a calculated one from the Alexandria database"}, "values": {"sites": {"Li": {"Vzz_1e21_V_per_m2": -0.123, "asymmetry": 0.21, "Vzz_axis": "towards a neighbouring O", "isotope": "7Li", "quadrupole_coupling_size_MHz": 0.119, "highest_NQR_line_MHz": 0.06}, "Ac": {"Vzz_1e21_V_per_m2": 30.0, "asymmetry": 0.42}, "P": {"Vzz_1e21_V_per_m2": 2.76, "asymmetry": 0.64}, "O": {"Vzz_1e21_V_per_m2": -1.58, "asymmetry": 0.89, "isotope": "17O", "quadrupole_coupling_size_MHz": 0.976, "highest_NQR_line_MHz": 0.263}}}, "ground_state": {"method": "r²SCAN", "program": "dft", "energy_above_hull_meV_per_atom": 22, "magnetic_order": "none"}, "notes_on_the_results": {"notes": ["Where the asymmetry is near 1, Vzz's sign and axis say little.", "The remaining notes are on the crystal's structure and ground state.", "At its size, the gap in r²SCAN is typically 20 to 40% too narrow, by our tests, and can be under half the real one."]}, "run_times": {"this_property": ["r²SCAN single point with electric field gradients (10 atoms, 240 k-points): 21 s on 4 vCPUs (Intel Xeon)."]}}